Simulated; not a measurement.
{"film": "amorphous In–Ga–Zn oxide (In:Ga:Zn = 5:1:6)", "defect": "one added H", "method": "Plane-wave PAW DFT in VASP 6.6.1, with the potentials In_d, Ga_d_GW, Zn, O and H, at 450 eV, in a periodic amorphous cell of about 72 metal atoms, made self-consistent at the one k-point (¼, ¼, ¼). Each run begins with a rough one in PBEsol, which in a charged cell gives a BRMIX warning, as it starts from neutral atoms. Every run is a single point at a structure that r²SCAN relaxed in our DFT code, in a cell that a learned potential had quenched. A defect's structure is a minimum from a search about one site. It needn't be the lowest there, nor its charge the stable one. The cell has one defect for about 100 O, and a uniform background cancels any charge. Its O are matched to the perfect film's by the least movement, which also names any vacant site, and a distance from the defect is from the nearest of that site and its H. r²SCAN and LAK are meta-GGAs, and HSE06 is a screened hybrid. A quadrupole coupling, as NMR sees it, is C_Q = eQV_zz/h, where V_zz is the largest principal value in size of the electric field gradient at the nucleus, with the atoms at rest and no spin. η is that tensor's asymmetry, from 0 to 1, and near 1 the sign of C_Q means little. Q is 2.85783 for ²H, −25.58 for ¹⁷O, 772 for ¹¹⁵In, 107 for ⁷¹Ga and 122 for ⁶⁷Zn, in mb (Pyykkö, Mol. Phys. 116, 1328, 2018), the last good to 8%. The cores are frozen, so their polarisation is left out. The atoms described are any H, any hydroxyl's O, the nearest metal to any H on metal and, where electrons are trapped, the nearby metal or pair of metals whose spheres gain most s electrons in r²SCAN. Beside an H, those must also match the metals that hold the electrons in our DFT code. If that leaves no O or no metal, the most changed one is added, which is that within 4 Å whose 1s level the defect moves most, up or down. In, Ga and Zn count as bonded to O within 2.65, 2.35 and 2.5 Å, and to H within 2.45, 2.2 and 2.25, and H to O within 1.3.", "film's_making": "The film is modelled by 7 cubic, periodic and stoichiometric cells of 162 atoms, with no surface and no hydrogen of their own. A learned potential cooled each from a melt, at 10 K/ps from 1,900 to 700 K, at no pressure. 1 more of this film's cells was dropped for beginning to crystallise. r²SCAN relaxed the cells to zero pressure, though a cube keeps a shear stress of about 1 GPa, and aged them: it put a vacancy (neutral, and +2) or a proton at each O, or a hydride beside each metal atom, relaxed, undid that and relaxed again, and kept any form that was over 0.04 eV lower with no O–O or metal–metal bond. A wider search can still find lower ones. A sputtered or ALD film isn't made so, and its structure may differ.", "known_errors": "Against PySCF's r²SCAN with all electrons in 11 small molecules, the gradients at In, Ga and Zn were on average 10 to 12% too small with the usual potentials, and 2 to 4% with semicore ones, which free the next s and p shells. With either they were about 4% too small at O, and 3% too large at H. In four cells of amorphous InGaZnO₄, semicore potentials raised In's by 10%, Ga's by 9% and Zn's by 4%. No value here is corrected for that. In five defects' cells with the usual potentials, a cutoff of 600 eV or four k-points moved an element's in r²SCAN by under 1% on average. No larger cell was tried, and no second code has repeated a film.", "lab_check": "Against seven measured couplings of Zn, Ga and O in crystalline oxides and hydroxides, r²SCAN's median miss was 20%, which misses our bar of 15%, LAK's 20% and HSE06's 18%. r²SCAN's were 20 to 26% too small at three Ga, 43% at the one Zn, and up to 17% too large at three O. With semicore potentials, which we tried afterwards, its median miss was 18%. We found none at In or H, or in a film.", "series": "Quadrupole couplings: added H atoms in amorphous In–Ga–Zn oxide (In:Ga:Zn = 5:1:6)", "cell": {"name": "cell 5, site 156", "atoms_with_no_defect": "In30 Ga6 Zn36 O90", "side_Å": 12.78, "film's_density_g/cm³": 6.14}, "charge": "−1", "hydrogen_is": "H on metal", "atoms_within_4_Å_of_the_defect_or_described_below,_by_their_numbers_in_this_cell,_xyz_in_Å": "H 162: 0.00 0.00 0.00; Zn 71: 1.56 0.38 0.54; Zn 59: -1.45 -0.97 0.82; In 13: 0.23 -1.15 -1.95; Zn 41: -1.18 1.95 1.11; O 99: -1.69 -1.62 -1.00; O 126: -2.48 0.74 0.27; O 156: 1.57 -1.22 1.72; O 108: 2.01 -0.07 -1.79; O 75: 0.81 2.17 1.40; O 85: -0.91 0.32 -2.88; Zn 61: 0.88 -2.88 0.83; In 20: -2.58 0.40 -1.73; O 100: -1.32 -0.94 2.72; O 93: 1.51 -2.64 -1.01; Zn 45: 0.58 -0.89 3.35; O 113: 3.45 0.98 0.65; O 94: -0.91 -3.28 1.36; In 18: 3.42 -1.62 -1.21", "about_this_form": ["This form came from a search for H on metal, which usually isn't the lowest at this charge: in r²SCAN a hydroxyl beside a metal–metal bond is often lower.", "The film doesn't go back once this defect is undone, so its changes include a lasting rearrangement."], "nuclei": [{"nucleus": "²H of atom 162", "is": "an H on metal", "neighbours_(and_how_many_O_each_metal_has)": "Zn at 1.69 Å (4 O), Zn at 1.93 Å (4 O), In at 2.27 Å (5 O); nearest O at 2.54 and 2.60 Å", "C_Q_MHz": {"r²SCAN": 0.042, "LAK": 0.044, "HSE06": 0.044}, "η": {"r²SCAN": 0.41, "LAK": 0.43, "HSE06": 0.41}}, {"nucleus": "¹⁷O of atom 85", "is": "the most changed O within 4 Å", "neighbours_(and_how_many_O_each_metal_has)": "In at 2.03 Å (5 O), In at 2.05 Å (5 O), In at 2.08 Å (5 O)", "from_the_defect_Å": 3.04, "in_the_perfect_film": "In at 2.01 Å (5 O), In at 2.06 Å (5 O), In at 2.07 Å (6 O)", "moved_from_there_Å": 0.29, "in_the_perfect_film_in_r²SCAN": {"C_Q_MHz": 5.19, "η": 0.36}, "C_Q_MHz": {"r²SCAN": 4.58, "LAK": 4.1, "HSE06": 4.91}, "η": {"r²SCAN": 0.29, "LAK": 0.31, "HSE06": 0.28}}, {"nucleus": "⁶⁷Zn of atom 71", "is": "the nearest metal to an H on metal", "neighbours": "O at 1.99, 1.99, 2.12 and 2.41 Å; H at 1.69 Å; nearest metal In at 2.97 Å", "from_the_defect_Å": 1.69, "in_the_perfect_film": "O at 2.01, 2.06, 2.13, 2.14 and 2.19 Å; nearest metal Zn at 2.97 Å", "moved_from_there_Å": 0.22, "in_the_perfect_film_in_r²SCAN": {"C_Q_MHz": 6.9, "η": 0.43}, "C_Q_MHz": {"r²SCAN": 21.9, "LAK": 22.5, "HSE06": 22.5}, "η": {"r²SCAN": 0.79, "LAK": 0.81, "HSE06": 0.82}}], "other_atoms_within_4_Å": {"columns": "the atom (and its neighbours), its distance from the defect in Å, C_Q in MHz in the perfect film in r²SCAN, the same here in r²SCAN, LAK and HSE06, and η here in r²SCAN", "rows": ["Zn 59 (4 O and 1 H, was 5 O) 1.93 24.9 -34.0 -34.4 -35.4 0.88", "In 13 (5 O and 1 H, was 5 O) 2.27 284 272 269 284 0.36", "Zn 41 (4 O) 2.53 21.5 -16.5 -16.9 -17.3 0.42", "O 99 (In3Zn) 2.54 1.77 -1.81 -1.68 -1.87 0.22", "O 126 (In2Zn2, was InZn3) 2.60 -2.05 -2.10 -2.01 2.21 0.95", "O 156 (Zn4) 2.63 2.05 1.86 1.78 1.91 0.41", "O 108 (In3Zn) 2.69 2.18 -2.58 -2.46 2.84 1.00", "O 75 (In2Zn2) 2.70 4.95 5.57 5.07 5.87 0.37", "Zn 61 (4 O) 3.12 -15.8 -14.2 -14.5 -14.6 0.29", "In 20 (5 O, was 6 O) 3.14 187 193 190 205 0.73", "O 100 (InZn3) 3.17 1.53 -1.64 -1.67 -1.59 0.57", "O 93 (In2Zn2) 3.21 -1.38 1.32 1.32 -1.28 0.81", "Zn 45 (4 O) 3.51 20.3 20.7 21.1 21.1 0.48", "O 113 (In2Zn2) 3.65 -1.95 -2.34 -2.21 -2.41 0.55", "O 94 (In2Zn2) 3.67 4.23 3.33 3.06 3.54 0.68", "In 18 (6 O) 3.97 227 153 151 160 0.40"]}, "run_times": ["r²SCAN ground state, with core levels and field gradients, in VASP, 2 runs (162 to 163 atoms): 504 to 678 s each on 16 vCPUs (Intel Xeon).", "LAK ground state, with core levels and field gradients, in VASP (163 atoms): 620 s on 16 vCPUs (Intel Xeon).", "HSE06 ground state, with core levels and field gradients, in VASP (163 atoms): 2,697 s on 16 vCPUs (Intel Xeon)."]}